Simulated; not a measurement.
{"step": "SiClOC(CH3)(CHC(CH3)(O))* → acac* + SiCl*", "abbreviations": {"acac": "acetylacetonate, C5H7O2"}, "face": "CoSi₂(110)", "about": "Part of a network of reactions for the thermal atomic layer deposition of CoSi2 on itself. The slab was cut from the crystal at rev-vdW-DF2's lattice (a = 5.349 Å), and is 7.6 Å thick, with its lowest 60% of atoms held and Co and Si outermost. In rev-vdW-DF2 its surface energy is 16% above that of the lowest face that was tried, (111), at chemical potentials midway between those of the film's equilibria with its two neighbouring solids. In rev-vdW-DF2's tests of this slab with Cl, CO and an adatom, a finer k-mesh than the energies' moved an energy of adsorption by up to 0.03 eV (1.8%), a wider cell (where the site was the same) by 0.02 eV (1.3%), and more held layers by 0.03 eV (1.8%), where the percentages are of those energies' mean size.", "method": "Plane-wave PAW DFT in our DFT code. rev-vdW-DF2 made the structures and vibrations, from starts that learned potentials proposed, and r²SCAN+rVV10, optB88-vdW and RPBE are single points on those structures. optB88-vdW is close kin to rev-vdW-DF2, so their agreement shows little, and RPBE has no dispersion, so it binds large fragments too weakly. A star marks what is adsorbed. Each fragment is alone in its cell on a clean face, where a film that grows is crowded and rough. Energies are electronic, with no zero-point energy unless they say so. The slab is Co30Si60, with its lowest 54 atoms held, in a cell of 1.21 nm² by 25 Å, with a dipole correction. Its k-mesh is 2×2 shifted for structures and 3×3 shifted for energies, which are extrapolated from a Gaussian smearing of 0.2 eV. Each energy had a search for lower electronic states. rev-vdW-DF2's also tested for a magnet, and the other methods have spin only where it found one. Wavenumbers are with the slab held still, so by the reduced mass the stretch of a bond to one of its atoms is too low, by up to about half where that atom is much the lighter. Reactants and products are each at their lowest found, and apart, from runs that aren't among those timed here. Atoms count as bonded within 1.22 times the sum of their covalent radii plus 0.1 Å, and hollows of different stacking aren't told apart.", "search": "The learned potential PET-MAD began 18 scans and 40 guesses with the bonds half made, and refined the lowest, which it also tried at 24 other places. Another learned potential climbed from 32 copies of the lowest tops. DFT tried 2 of the lowest paths, and a lower one may exist. Moves between sites and conformers are taken to be faster than the step. One calculator jumped between all these structures, which is the likely cause of any warning on its trajectory's energy.", "known_errors": ["Against 15 barriers of small molecules on Ru, Rh, Ir and NiAl, derived from measurements (three are those of functionals that match molecular beams, one of them RPBE), the mean absolute error was 0.41 eV (46% of the mean size) in rev-vdW-DF2, 0.50 (55%) in r²SCAN+rVV10, 0.35 (39%) in optB88-vdW and 0.16 (18%) in RPBE. On average rev-vdW-DF2 put the 7 from the gas 0.56 eV (77%) too low, the 5 splittings on the surface 0.29 eV (31%) too low and the 3 recombinations 0.28 eV (22%) too high. In rev-vdW-DF2, 29 differences between them of over 0.2 eV (0.87 on average) were 58% off, and 86% had the right sign. So rev-vdW-DF2 missed our pass mark (0.2 eV and 25%, with differences under 50% off and 85% right in sign). RPBE met it. Trends between faces are barely tested. No measured case had a halogen, a precursor or a large ligand, or was on Mo or a silicide.", "A random 162 steps were searched again on PET-MAD alone, about three times as hard and from another seed. In rev-vdW-DF2 its top was over 0.1 eV lower (about 14% of a typical barrier) in 24, and that much higher in 11. Only 10 of the lower ones were converged saddles that lead to the products, and those were at most 0.5 eV lower.", "As a test of the program alone, VASP made r²SCAN+rVV10 single points on the same structures for 1099 steps of smaller fragments without spin. Its barriers differed from our DFT code's by a mean 0.004 eV (0.6% of their mean size), and by at most 0.03."], "outcome": "The top is a saddle that was converged on DFT's forces, with a negative curvature along its mode. DFT relaxations from its two sides gave the structures before and after it. Those could stop at 0.05 eV/Å, so either may be a shelf and no true minimum.", "top_above_the_reactants_eV": {"rev-vdW-DF2": 0.77, "r²SCAN+rVV10": 0.75, "optB88-vdW": 0.81, "RPBE": 0.81, "range": "0.06 eV, 8% of their mean size (0.06 eV without RPBE)"}, "reaction_energy_eV": {"rev-vdW-DF2": -0.19, "r²SCAN+rVV10": -0.41, "optB88-vdW": -0.06, "RPBE": -0.36, "range": "0.35 eV, 137% of their mean size (0.35 eV without RPBE)", "signs": "agree"}, "rates": {"about": "By transition-state theory, at kT/h over the highest in free energy of the top and the two sides, with no tunnelling, diffusion or count of equivalent paths. Where two fragments meet, a constant is per site, and is to be multiplied by both coverages. The adsorbate's atoms vibrate harmonically on a rigid slab, with imaginary modes and those under 50 cm⁻¹ raised to that, which understates the entropy of what is loosely bound.", "°C": [200, 300, 400], "forward": {"rev-vdW-DF2_zero_point_change_to_the_top_eV": -0.04, "rev-vdW-DF2_prefactor_over_the_top_at_300_°C_per_s": "6.9e+12", "log10_rate_constant_per_s": {"rev-vdW-DF2": [5.0, 6.4, 7.4], "r²SCAN+rVV10": [5.2, 6.6, 7.5], "optB88-vdW": [4.6, 6.0, 7.1], "RPBE": [4.5, 6.0, 7.0], "range": [0.7, 0.6, 0.5], "range_without_RPBE": [0.6, 0.6, 0.4]}}, "backward": {"rev-vdW-DF2_zero_point_change_to_the_top_eV": -0.02, "rev-vdW-DF2_prefactor_over_the_top_at_300_°C_per_s": "4.3e+12", "log10_rate_constant_per_s": {"rev-vdW-DF2": [2.6, 4.4, 5.6], "r²SCAN+rVV10": [0.6, 2.7, 4.2], "optB88-vdW": [3.6, 5.2, 6.3], "RPBE": [0.4, 2.5, 4.0], "range": [3.2, 2.7, 2.3], "range_without_RPBE": [3.0, 2.5, 2.1]}}}, "in_rev-vdW-DF2": {"apart": {"SiClOC(CH3)(CHC(CH3)(O))*": "C to 1 Si; O to 1 Si; C to 1 Co (×2); Si to 1 Co and 1 Si", "acac*": "C to 1 Si; O to 1 Si (×2); C to 1 Co (×2)", "SiCl*": "Si to 2 Co and 4 Si"}, "along_the_path": {"before": {"eV_against_the_top_on_the_structures_mesh": -0.77, "parting_O14–Si15_Å": 1.74, "bonded": "C to 1 Co (×2); O to 1 Si (×2); C to 1 Si; Si to 1 Co and 2 Si"}, "top": {"eV_against_the_top_on_the_structures_mesh": 0.0, "parting_O14–Si15_Å": 2.76, "bonded": "C to 1 Co (×2); O to 1 Si (×2); C to 1 Si; Si to 1 Co and 2 Si"}, "after": {"eV_against_the_top_on_the_structures_mesh": -0.41, "parting_O14–Si15_Å": 3.91, "bonded": "C to 1 Co (×2); O to 1 Si (×2); C to 1 Si; Si to 2 Co and 2 Si"}}, "at_the_top": {"bonds_to_the_slab_Å": {"C5–Co(s)": [2.11], "O6–Si(s)": [1.72], "C7–Co(s)": [2.12], "C9–Si(s)": [1.93], "O14–Si(s)": [1.73], "Si15–Co(s)": [2.11], "Si15–Si(s)": [2.34, 2.79]}, "own_bonds_Å": {"C1–C5": 1.5, "C5–O6": 1.42, "C5–C7": 1.42, "C7–C9": 1.52, "C9–C10": 1.52, "C9–O14": 1.45, "Si15–Cl16": 2.06}, "bader_charge_e": -1.97, "bader_charges_e": {"C1": 0.04, "C5": 0.37, "O6": -1.29, "C7": -0.13, "C9": -0.12, "C10": 0.02, "O14": -1.29, "Si15": 1.0, "Cl16": -0.71}, "work_function_eV": {"clean": 5.09, "with_it": 4.64}, "d_band_centre_of_the_bonded_atoms_when_clean_eV": -1.17, "largest_move_of_a_slab_atom_Å": 0.25, "wavenumbers_cm-1": "97i 52 54 117 127 158 173 186 207 223 223 251 257 299 319 367 423 451 491 583 587 599 641 790 804 857 901 987 1009 1022 1069 1109 1135 1216 1344 1353 1383 1414 1422 1428 1439 2920 2922 2987 2996 3011 3016 3033", "structure_Å": "C1 0.00 0.00 3.00; H2 0.20 1.07 3.16; H3 -1.04 -0.12 2.66; H4 0.10 -0.53 3.96; C5 0.97 -0.60 2.02; O6 0.62 -1.94 1.72; C7 2.31 -0.13 1.95; H8 2.51 0.79 2.51; C9 3.55 -0.97 1.67; C10 3.81 -2.05 2.70; H11 4.68 -2.66 2.41; H12 4.02 -1.57 3.68; H13 2.93 -2.70 2.82; O14 4.72 -0.13 1.53; Si15 5.70 2.45 1.77; Cl16 5.41 2.94 3.75; Co(s) 1.31 0.24 0.12; Si(s) 0.81 -2.15 0.02; Si(s) 3.11 -1.44 -0.15; Si(s) 5.69 -0.29 0.11; Co(s) 6.57 1.82 -0.04; Si(s) 7.07 4.14 0.02; Si(s) 4.38 3.27 0.02"}}, "run_times": ["a search for a fragment's poses with the learned potential PET-MAD (106 atoms): 1,701 s on 16 vCPUs (Intel Xeon).", "a search for a step's saddles with the learned potential PET-MAD (106 atoms): 1,883 s on 16 vCPUs (Intel Xeon).", "rev-vdW-DF2 search for a saddle and its ends in our DFT code, with the learned potential PET-MAD choosing the steps (106 atoms): 1,003 s on 16 vCPUs (AMD EPYC).", "rev-vdW-DF2 relaxation of a slab in our DFT code (90 atoms): 25 s on 16 vCPUs (AMD EPYC).", "rev-vdW-DF2 single point on a slab in our DFT code, with a search for lower electronic states, 3 runs (90 to 106 atoms): 59 to 470 s each on 16 vCPUs (AMD EPYC, Intel Xeon).", "r²SCAN+rVV10 single point on a slab in our DFT code, with a search for lower electronic states, 2 runs (90 to 106 atoms): 132 to 296 s each on 16 vCPUs (AMD EPYC, Intel Xeon).", "optB88-vdW single point on a slab in our DFT code, with a search for lower electronic states, 2 runs (90 to 106 atoms): 82 to 154 s each on 16 vCPUs (AMD EPYC, Intel Xeon).", "RPBE single point on a slab in our DFT code, with a search for lower electronic states, 2 runs (90 to 106 atoms): 38 to 58 s each on 16 vCPUs (AMD EPYC, Intel Xeon).", "searches for saddles and their ends with a learned potential, and not DFT (106 atoms): 23 s on one shared H100.", "rev-vdW-DF2 force constants of an adsorbate by finite differences in our DFT code, 3 runs (106 atoms): 428 to 979 s each on 16 vCPUs (AMD EPYC, Intel Xeon)."]}